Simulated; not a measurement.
{"formula": "Na3Ni5O10", "space_group": "P-1", "property": "altermagnetism and spin splitting", "method": {"name": "r²SCAN+U (U = 2.4 eV on Ni)", "program": "dft", "known_error": "Its classing of a given order agreed with a second analysis for all 137 antiferromagnets in our tests, so it is as sure as the calculated order and structure."}, "notes": ["These values belong to the calculated collinear order, which may well not be the real one, and another order would have others.", "The remaining notes are on the crystal's structure and ground state.", "In our tests on oxides, the gap in r²SCAN with a U missed measured ones by 0.5 eV on average, and was about as often too wide as too narrow.", "r²SCAN+U can choose the wrong magnetic order, or give one to a crystal that really has none."], "caution": "The crystal's structure or ground state is in some doubt; see the notes after the results.", "values": {"is_altermagnet": false, "largest_spin_moment_within_a_sphere_μB": 0.96}, "structure": {"cell": {"a": 4.853, "b": 6.358, "c": 6.946, "alpha": 110.41, "beta": 96.07, "gamma": 103.87}, "sites": [["Na", "1a", 0, 0, 0], ["Na", "2i", 0.2052, 0.3973, 0.3883], ["Ni", "1c", 0, 0.5, 0], ["Ni", "2i", 0.199, 0.9004, 0.4032], ["Ni", "2i", 0.3969, 0.2966, 0.7978], ["O", "2i", 0.081, 0.3898, 0.702], ["O", "2i", 0.0865, 0.9747, 0.6629], ["O", "2i", 0.2866, 0.8083, 0.1349], ["O", "2i", 0.2919, 0.3749, 0.0607], ["O", "2i", 0.4892, 0.2049, 0.5259]], "relaxed_in": "r²SCAN+U (U = 2.4 eV on Ni)", "starting_structure": "a calculated one from the Materials Project"}, "ground_state": {"method": "r²SCAN+U", "program": "dft", "energy_above_hull_meV_per_atom": 15, "magnetic_order": "antiferromagnetic", "kind_of_order_is_decided_in_this_method": false}, "notes_on_the_results": {"notes": ["In the calculated order, spins are opposed in all of the Ni1–Ni3 pairs at 2.80 Å and in none at 2.87 Å. An element's sites are numbered as they come in the structure. The real crystal's pattern can be another.", "It isn't an altermagnet, since a translation takes one spin's atoms to the other's, which makes the two spins' bands the same at every k-point. None of the orders that were searched is one.", "The remaining notes are on the crystal's structure and ground state.", "The magnetic order is undecided, since the lowest states are too close to rank with confidence.", "The gap depends on the order: in r²SCAN+U and on the same k-points, another state, with a net moment of 1.0 μB per formula unit, has a gap that is 0.09 eV narrower."]}}